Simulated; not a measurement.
{"formula": "KIn(TeO3)2", "space_group": "Pnma", "property": "an insulator's gap by GW with its levels iterated, and r²SCAN's screening held", "method": {"name": "evGW₀, starting from the crystal as relaxed in r²SCAN", "program": "VASP 6.6.1; our DFT code", "as_run": ["evGW₀, by VASP on top of our DFT code's G₀W₀, on the structure that r²SCAN relaxed in our DFT code, without spin–orbit coupling or phonons. The levels in G are iterated, while the orbitals and the screening stay r²SCAN's."], "by_quantity": ["band gap, least direct gap: evGW₀"], "in_general": "The quasiparticle levels are put back into the Green's function until they reproduce themselves, while the orbitals and the screening stay r²SCAN's. That suits s and p semiconductors, and fails where r²SCAN's bands are poor. Spin–orbit coupling and phonons are left out. On nine simple solids it missed measured gaps, with phonons' effect removed, by 0.1 eV on average and 0.4 at worst. Our DFT code calculates the first step and VASP the further cycles. Our own scripts extrapolate the first step in plane waves and k-points, add the cycles' change, and interpolate onto denser bands."}, "notes": ["evGW₀, by VASP on top of our DFT code's G₀W₀, on the structure that r²SCAN relaxed in our DFT code, without spin–orbit coupling or phonons. The levels in G are iterated, while the orbitals and the screening stay r²SCAN's."], "values": {"band_gap_by_evGW₀_in_eV": 5.26, "least_direct_gap_by_evGW₀_in_eV": 5.26}, "structure": {"cell": {"a": 13.387, "b": 5.852, "c": 8.313}, "sites": [["K", "4c", 0.129, 0.25, 0.0024], ["In", "4c", 0.4064, 0.25, 0.7891], ["Te", "4c", 0.1978, 0.25, 0.5122], ["Te", "4c", 0.4255, 0.25, 0.2137], ["O", "4c", 0.3363, 0.25, 0.5531], ["O", "4c", 0.4878, 0.25, 0.012], ["O", "8d", 0.0051, 0.5078, 0.8064], ["O", "8d", 0.2023, 0.005, 0.3676]], "relaxed_in": "r²SCAN", "starting_structure": "a measured one from the Crystallography Open Database"}, "notes_on_the_results": {"notes": ["Band gap by evGW₀: 5.26 eV, direct, at Γ.", "Between the two edge states r²SCAN gives a gap of 3.35 eV, one step of GW from it gives 5.03 and evGW₀ gives 5.26.", "One step keeps only the share Z of the correction, 0.78 at the top and 0.82 at the bottom, and iterating the levels restores part of the rest.", "Convergence: the first step is our DFT code's, extrapolated in its k-mesh and basis, with a remainder that is fitted to higher cutoffs in small cells. What the cycles add to it is VASP's, on 4 k-points with the screening cut off at 100 eV. The numerical error is about ±0.09 eV, its largest part from the first step's extrapolations.", "Spin–orbit coupling changes r²SCAN's gap by under 0.02 eV, which isn't included."], "on_the_method": {"caveats": ["The numerical error is about ±0.09 eV, its largest part from the first step's extrapolations."], "uncertainty_of_the_calculation": {"band gap": "0.09 eV"}}}, "run_times": {"this_calculation": ["Our DFT code, G₀W₀@r²SCAN quasiparticle energies with their ground state, 3 runs (40 atoms): from 55 s (4 k-points, 1,659 bands, 100 eV screening cutoff) to 65 s (8 k-points, 1,659 bands, 100 eV screening cutoff) on 16 vCPUs, summing to 3.0 min.", "Our DFT code, G₀W₀@r²SCAN quasiparticle energies with their ground state (40 atoms, 2 k-points, 1,659 bands, 100 eV screening cutoff): 79 s on 4 vCPUs (AMD EPYC).", "Our DFT code, G₀W₀@r²SCAN quasiparticle energies with their ground state, 2 runs (40 atoms, 2 k-points): 1.9 min (3,330 bands, 165 eV screening cutoff) and 3.3 min (6,396 bands, 260 eV screening cutoff) on 60 vCPUs (AMD EPYC).", "Our DFT code, r²SCAN single point with band energies, 2 runs (40 atoms, 18 k-points): 16 s (bands at 2 k-points) and 21 s (bands at 1 k-point) on 4 vCPUs (AMD EPYC).", "Our DFT code, r²SCAN+SOC single point with band energies (40 atoms, 18 k-points, with a search for the band edges over many further k-points): 77 s on 16 vCPUs (AMD EPYC)."]}}